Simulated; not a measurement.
{"formula": "Sb4As2Se3", "space_group": "C2/m", "property": "plasma frequency and Fermi velocity", "method": {"name": "r²SCAN+rVV10", "program": "The DFT code and BoltzTraP2 26.3.1", "known_error": "In our tests on 28 metals, its plasma frequencies missed the measured ones by 13% in the median and were mostly too high, most of all in the magnets Fe and FeSn, at 1.7 and 2.6 times the measured."}, "notes": ["BoltzTraP2 interpolated the bands from 14080 irreducible k-points. The sums over the Fermi surface are at 300 K, without spin–orbit coupling. The plasma frequency is Drude's, unscreened. All electrons are taken to have one mean free path λ, which isn't calculated. Correlations that make electrons heavier are left out."], "caution": "Some of these results are doubtful; see the notes after them.", "structure": {"cell": {"a": 14.017, "b": 3.977, "c": 10.52, "beta": 121.88}, "sites": [["Sb", "4i", 0.184, 0, 0.32], ["Sb", "4i", 0.3969, 0, 0.1053], ["As", "4i", 0.4042, 0, 0.5988], ["Se", "2a", 0, 0, 0], ["Se", "4i", 0.1896, 0, 0.8053]], "relaxed_in": "r²SCAN+rVV10", "starting_structure": "a calculated one from the Alexandria database"}, "values": {"plasma_frequency_eV": 0.82, "rms_fermi_velocity_1e5_m_per_s": 4.15, "resistivity_times_mean_free_path_1e-16_ohm_m2": 343, "lowest_plasma_frequency_eV": 0.4, "highest_plasma_frequency_eV": 1.28, "resistivity_times_mean_free_path_along_best_axis_1e-16_ohm_m2": 157, "resistivity_times_mean_free_path_along_worst_axis_1e-16_ohm_m2": null}, "ground_state": {"method": "r²SCAN+rVV10", "program": "dft", "energy_above_hull_meV_per_atom": 76, "magnetic_order": "none"}, "notes_on_the_results": {"notes": ["The plasma frequency is 1.28 eV at 14° from the normal to the ab plane, 0.49 at 14° from a and 0.40 along b, with a root mean square of 0.82.", "The resistivity times λ is 157 × 10⁻¹⁶ Ω m² at 14° from the normal to the ab plane, 715 at 14° from a and 1000 along b, with a harmonic mean of 343. A product of over 999 isn't given as a value, since it is only rough, and the k-mesh's noise can make it far too low.", "In this method it has few carriers, whose number rests on a slight overlap of the bands, so these figures are only rough.", "The remaining notes are on the crystal's structure and ground state.", "The crystal's relaxation moved far from the starting structure.", "The ground state's bands, in r²SCAN+rVV10, touch or overlap only slightly, and that functional can close a real gap."]}, "run_times": {"this_property": ["r²SCAN+rVV10 single point with band energies, 19 runs (9 atoms, 200 k-points): from 11 s (bands at 88 k-points) to 60 s (bands at 2,011 k-points) on 16 vCPUs (AMD EPYC), summing to 12 min.", "BoltzTraP2, band interpolation and Boltzmann transport, 4 runs (9 atoms, 4 bands): from 3 s (88 irreducible k-points) to 15 s (1,667 irreducible k-points) on 4 vCPUs (AMD EPYC), summing to 27 s.", "BoltzTraP2, band interpolation and Boltzmann transport, 2 runs (9 atoms, 4 bands): 96 s (4,912 irreducible k-points) and 10 min (14,080 irreducible k-points) on 32 vCPUs.", "Together these used 9.4 vCPU-hours."]}}